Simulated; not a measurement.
{"formula": "Sc3RuAg2", "space_group": "P4/mmm", "property": "orbital make-up of the electronic states", "method": {"name": "r²SCAN, with Löwdin's projections of the states", "program": "our DFT code", "known_error": "In our tests on 61 crystals, our DFT code and VASP agreed within 0.05 eV on a centre and 1 point on a share nine times in ten, but another choice of orbitals often changes a share by 10 to 60% of itself, and typically moves a centre by 0.1 eV, or by 0.3 for an early metal's d and 0.7 for a metal's p."}, "notes": ["Our DFT code projects the states on free atoms' orbitals, made orthogonal by Löwdin's method, and our own script averages over energy, so counts and shares are approximate.", "A shell's centre is the mean energy of the middle 80% of its filled states, over all its element's atoms, and its marks are the means around their 10% and 90% points. Its count includes its share of the bonds, so a formally empty shell has one too.", "Energies are from the Fermi level, and states are counted down to −12 eV, or −17 for Sc 3d. A shell may have gaps between its marks, so its centre is a mean and needn't be a level. Weight in a distant band can pull a mark far out, and the centre too.", "Densities of states are of both spins, and are converged to about 5%, except beside narrow peaks and in dips. Those at the Fermi level are averaged over about 0.1 eV, so beside a steep edge they take in its tail.", "The rest of the states lies in shells that aren't named, such as most elements' outer s, or in no orbital, as between the atoms. Most metals' empty p shells aren't projected on, so their neighbours' counts and shares take in part of that weight.", "The d shell of Sc is wide enough to take in part of the neighbours' states, so its weight in the filled states and at the Fermi level can be too high."], "structure": {"cell": {"a": 3.277, "c": 10.424}, "sites": [["Sc", "1a", 0, 0, 0], ["Sc", "2g", 0, 0, 0.3541], ["Ru", "1d", 0.5, 0.5, 0.5], ["Ag", "2h", 0.5, 0.5, 0.1756]], "relaxed_in": "r²SCAN", "starting_structure": "a calculated one from the Alexandria database"}, "values": {"filled_shells": {"Sc 3d": {"electrons_per_atom": 1.8, "centre_eV": -1.86, "lower_mark_eV": -4.8, "upper_mark_eV": -0.3}, "Ru 4d": {"electrons_per_atom": 7.5, "centre_eV": -2.12, "lower_mark_eV": -3.3, "upper_mark_eV": -1.2}, "Ag 4d": {"electrons_per_atom": 9.7, "centre_eV": -5.39, "lower_mark_eV": -5.9, "upper_mark_eV": -4.7}}, "states_at_the_fermi_level_per_eV_per_atom": 0.59, "mean_states_per_eV_per_atom_in_ranges_from_the_fermi_level": {"−1.5 to 0 eV": 0.6, "−0.3 to 0 eV": 0.63, "0 to 0.3 eV": 0.64, "0 to 1.5 eV": 0.77}, "shares_at_the_fermi_level_percent": {"Sc 3d": 56, "Ru 4d": 6, "Ag 4d": 3, "the rest": 35}, "states_at_the_fermi_level_per_eV_per_atom_of_its_element": {"Sc 3d": 0.66, "Ru 4d": 0.21, "Ag 4d": 0.062}}, "ground_state": {"method": "r²SCAN", "program": "our DFT code", "energy_above_hull_meV_per_atom": 5, "magnetic_order": "none"}, "notes_on_the_results": {"notes": ["Within 1.5 eV of the Fermi level the density of states, per eV and atom and averaged over about 0.1 eV, is highest (1.03) at the lower end of that range. Within 1.5 eV of the Fermi level it is lowest (0.44) at −0.60 eV."]}, "run_times": {"this_property": ["Our DFT code, r²SCAN single point with density of states (6 atoms, 484 k-points, 2,800-point k-mesh for the density of states): 29 s on 4 vCPUs (AMD EPYC)."]}}